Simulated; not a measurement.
{"title": "Sb dissolved in CsCl-type RuSi", "series": ["Guests in CsCl-type RuSi, between the sites", "Guests in CsCl-type RuSi, on the Ru site", "Guests in CsCl-type RuSi, on the Si site", "Sb in silicides, between the sites", "Sb in silicides, on a metal's site", "Sb in silicides, on a non-metal's site"], "method": "Plane-wave PAW DFT in our DFT code, in a neutral periodic cell of the ideal crystal, of fixed size, at 0 K, with no zero-point energy or spin–orbit coupling. The learned potential PET-OMat-S 1.0 proposed starting structures, and gives none of the values. r²SCAN relaxed them with quicker settings: a 2×2×2 k-mesh, a smearing of 0.2 eV, coarser grids, larger cores for a host's late metals, and plane waves that fade out around 390 eV. r²SCAN's energies are single points at those structures, on a 6×6×6 mesh (interpolated from a coarser one) with that cutoff at 450 eV and a search for lower electronic and magnetic states, and are extrapolated from a smearing of 0.1 eV to none. PBEsol, RPBE and optB86b-vdW gave single points on the coarse mesh, with spin only where r²SCAN has moments and with those structures stretched to each one's own lattice, and take r²SCAN's correction for the mesh.", "definitions": "A solution energy is that of putting one guest atom in the crystal, and is positive where that costs energy. The guest comes from rhombohedral Sb. A removed host atom goes to a reservoir at either of two limits. Each is where the host meets that pure element (hexagonal close-packed Ru; diamond-cubic Si) or, if that comes first, where the other element's vacancies cost nothing. Each method has its own limits, which are named as in r²SCAN. These are outer bounds, which ignore antisites, the host's other compounds and any that the guest would form. A relaxation volume is by how much the defect would swell a free crystal, from the cell's pressure. The strain energy is roughly what that swelling would take off the solution energy, and hasn't been taken off. A route's highest saddle includes the making of any vacancy, and so is its activation energy in equilibrium, along its easiest direction. Routes and sites that aren't listed aren't compared, and may be lower.", "known_errors": "These solution energies haven't been checked against measurements. Interstitials' barriers in compounds haven't been checked against measurements. In compounds, activation energies were on average 51% off the measured ones, and 9 of 10 were too high. That misses our mark for the values. In tests, a final mesh 1.6 times as dense moved 9 solution energies by 0.03 eV on average (0.9% of their size, and 0.06 eV at most). Cells of twice the size moved 15 solution energies by 0.05 eV on average (1.4% of their size, and 0.19 eV at most). VASP in our DFT code's place moved 9 solution energies by 0.01 eV on average (0.3% of their size, and 0.03 eV at most).", "doubts": ["Some of these results are doubtful; see the notes after them."], "host": {"name": "CsCl-type RuSi", "structure": "CsCl type", "space_group": "Pm-3m (221)", "r²SCAN lattice constants, Å": [2.914, 2.914, 2.914], "r²SCAN bulk modulus, GPa": 279, "supercell": "108 sites, at least 12.36 Å from their images", "formation energy, eV per atom": {"r²SCAN": -0.65, "PBEsol": -0.71, "RPBE": -0.6, "optB86b-vdW": -0.59}, "r²SCAN mean Bader charges, e": {"Ru": -0.78, "Si": 0.78}, "r²SCAN chemical potentials, in eV from the pure elements'": {"Si-rich": {"Ru": -1.3, "Si": 0.0}}}, "sites": {"on the Ru site": {"solution energy, eV": {"against pure Ru": {"r²SCAN": 7.27, "PBEsol": 6.48, "RPBE": 6.35, "optB86b-vdW": 6.43}, "Ru-rich (where Si vacancies cost nothing)": {"r²SCAN": 6.24, "PBEsol": 5.97, "RPBE": 5.62, "optB86b-vdW": 5.85}, "Si-rich": {"r²SCAN": 5.97, "PBEsol": 5.05, "RPBE": 5.15, "optB86b-vdW": 5.25}}, "agreement": "r²SCAN, PBEsol, RPBE and optB86b-vdW put its value against pure Ru from 6.35 to 7.27 eV, a spread of 13% of r²SCAN's value.", "in r²SCAN": {"guest's nearest atoms' distances, Å": {"Si": [2.69, 2.69, 2.69, 2.69, 2.69, 2.69, 2.69, 2.69], "Ru": [2.92, 2.93, 2.93, 2.93, 2.93, 2.94]}, "guest's Bader charge, e": 0.12, "guest's Bader volume, Å³": 16.5, "guest's moment, μB": 0.0, "relaxation volume, Å³": 14.3, "those distances in the perfect crystal, Å": {"Si": [2.52, 2.52, 2.52, 2.52, 2.52, 2.52, 2.52, 2.52], "Ru": [2.91, 2.91, 2.91, 2.91, 2.91, 2.91]}, "guest's distance from the site, Å": 0.01, "largest move of a host atom, Å": 0.17, "strain energy of the fixed cell, eV": 0.13, "atoms around the guest (x y z from it, Å)": "Si -1.56 -1.55 -1.55; Si -1.56 -1.55 1.55; Si 1.56 -1.55 -1.55; Si 1.56 -1.55 1.55; Si 1.56 1.56 1.55; Si -1.55 1.56 1.55; Si -1.55 1.56 -1.55; Si 1.56 1.56 -1.55; Ru 0.00 -2.92 0.00; Ru -2.93 0.00 0.00; Ru 0.00 0.00 -2.93; Ru 0.00 0.01 2.93; Ru 2.93 0.00 0.00; Ru 0.00 2.94 0.00"}}, "on the Si site": {"solution energy, eV": {"against pure Si": {"r²SCAN": 3.05, "PBEsol": 2.93, "RPBE": 2.82, "optB86b-vdW": 2.78}, "Ru-rich (where Si vacancies cost nothing)": {"r²SCAN": 2.78, "PBEsol": 2.01, "RPBE": 2.35, "optB86b-vdW": 2.18}, "Si-rich": {"r²SCAN": 3.05, "PBEsol": 2.93, "RPBE": 2.82, "optB86b-vdW": 2.78}}, "agreement": "r²SCAN, PBEsol, RPBE and optB86b-vdW put its value against pure Si from 2.78 to 3.05 eV, a spread of 9% of r²SCAN's value.", "in r²SCAN": {"guest's nearest atoms' distances, Å": {"Ru": [2.59, 2.59, 2.59, 2.59, 2.59, 2.59, 2.59, 2.59], "Si": [2.98, 2.98, 2.98, 2.98, 2.98, 2.98]}, "guest's Bader charge, e": 0.69, "guest's Bader volume, Å³": 13.6, "guest's moment, μB": 0.0, "relaxation volume, Å³": 10.1, "those distances in the perfect crystal, Å": {"Ru": [2.52, 2.52, 2.52, 2.52, 2.52, 2.52, 2.52, 2.52], "Si": [2.91, 2.91, 2.91, 2.91, 2.91, 2.91]}, "guest's distance from the site, Å": 0.0, "largest move of a host atom, Å": 0.07, "strain energy of the fixed cell, eV": 0.07, "atoms around the guest (x y z from it, Å)": "Ru -1.50 -1.50 1.50; Ru -1.50 1.50 1.50; Ru 1.50 1.50 1.50; Ru 1.50 -1.50 1.50; Ru -1.50 -1.50 -1.50; Ru 1.50 1.50 -1.50; Ru 1.50 -1.50 -1.50; Ru -1.50 1.50 -1.50; Si -2.98 0.00 0.00; Si 0.00 -2.98 0.00; Si 2.98 0.00 0.00; Si 0.00 0.00 2.98; Si 0.00 2.98 0.00; Si 0.00 0.00 -2.98"}}, "added, as an interstitial": {"solution energy, eV": {"r²SCAN": 9.36, "PBEsol": 8.91, "RPBE": 8.4, "optB86b-vdW": 8.49}, "agreement": "r²SCAN, PBEsol, RPBE and optB86b-vdW put it from 8.40 to 9.36 eV, a spread of 10% of r²SCAN's value.", "in r²SCAN": {"form": "The guest is on a site of Si, 0.13 Å from its centre. An atom of Si (2.8 Å from the guest) lies off the sites, 2.12 Å from an atom of Si.", "guest's nearest atoms' distances, Å": {"Ru": [2.62, 2.62, 2.63, 2.63, 2.66, 2.66, 2.67, 2.67], "Si": [2.79, 2.85, 3.03, 3.03, 3.06, 3.06, 3.06]}, "guest's moment, μB": 0.0, "relaxation volume, Å³": 34.2, "atoms around the guest (x y z from it, Å)": "Ru 1.61 -1.41 -1.52; Ru 1.61 -1.41 1.52; Ru -1.39 1.61 -1.55; Ru -1.39 1.61 1.55; Ru -1.26 -1.38 -1.89; Ru -1.26 -1.38 1.89; Ru 1.57 1.57 -1.49; Ru 1.57 1.57 1.49; Si -2.41 -1.41 0.00; Si 0.05 -2.85 0.00; Si -2.96 0.67 0.00; Si 3.03 0.06 0.00; Si 0.10 3.05 0.00; Si 0.14 0.13 -3.05; Si 0.14 0.13 3.05", "strain energy of the fixed cell, eV": 0.76}}}, "compared": {"Ru-rich (where Si vacancies cost nothing)": {"lowest of these sites": {"r²SCAN": "Si site", "PBEsol": "Si site", "RPBE": "Si site", "optB86b-vdW": "Si site"}, "each route's highest saddle over the guest on its lowest site, or in a pair with a vacancy where that lies lower, eV": {"as an interstitial": {"r²SCAN": 9.69, "PBEsol": 9.89, "RPBE": 8.89, "optB86b-vdW": 9.13}, "by Ru vacancies": {"r²SCAN": 7.45, "PBEsol": 8.68, "RPBE": 7.21, "optB86b-vdW": 7.89}, "by Si vacancies": {"r²SCAN": 2.83, "PBEsol": 2.78, "RPBE": 2.53, "optB86b-vdW": 2.57}}, "such a pair's depth under the lowest site, with its vacancy paid for and with no clusters, eV": {"on Si sites": {"r²SCAN": 0.57, "PBEsol": 0.53, "RPBE": 0.51, "optB86b-vdW": 0.51}}, "lowest of these routes": {"r²SCAN": "by Si vacancies", "PBEsol": "by Si vacancies", "RPBE": "by Si vacancies", "optB86b-vdW": "by Si vacancies"}}, "Si-rich": {"lowest of these sites": {"r²SCAN": "Si site", "PBEsol": "Si site", "RPBE": "Si site", "optB86b-vdW": "Si site"}, "each route's highest saddle over the guest on its lowest site, or in a pair with a vacancy where that lies lower, eV": {"as an interstitial": {"r²SCAN": 9.15, "PBEsol": 8.44, "RPBE": 7.95, "optB86b-vdW": 8.02}, "by Ru vacancies": {"r²SCAN": 6.36, "PBEsol": 5.4, "RPBE": 5.33, "optB86b-vdW": 5.57}, "by Si vacancies": {"r²SCAN": 2.83, "PBEsol": 3.17, "RPBE": 2.53, "optB86b-vdW": 2.66}}, "such a pair's depth under the lowest site, with its vacancy paid for and with no clusters, eV": {"on Si sites": {"r²SCAN": 0.3, "PBEsol": -0.39, "RPBE": 0.03, "optB86b-vdW": -0.09}}, "lowest of these routes": {"r²SCAN": "by Si vacancies", "PBEsol": "by Si vacancies", "RPBE": "by Si vacancies", "optB86b-vdW": "by Si vacancies"}}}, "notes_on_the_results": {"doubts": ["In r²SCAN the guest and a vacancy on the Ru sites still attract by 0.59 eV when 5.05 Å apart. If that comes from the cell's size, that site's solution, binding and activation energies are off by up to as much.", "The route by Ru vacancies has doubts, which its own record lists."]}, "run_times": ["r²SCAN relaxation of the perfect supercell, in our DFT code (108 atoms): 90 s on 16 vCPUs (Intel Xeon).", "r²SCAN single points at the full cutoff, on the fine mesh with a search for lower electronic states, and on the coarse mesh, in our DFT code, 6 runs (108 to 109 atoms): 39 to 45 s each on one H100.", "single points in PBEsol, RPBE, optB86b-vdW, in our DFT code, 4 runs (108 to 109 atoms): 10 to 26 s each on one H100.", "relaxations of a reference crystal or molecule in each functional, in our DFT code, 8 runs (2 to 8 atoms): 6 to 57 s each on 8 vCPUs (AMD EPYC).", "a search for single sites' forms with the learned potential PET-OMat-S 1.0, which only proposes structures, 2 runs (108 atoms): 36 to 37 s each on 4 vCPUs (Intel Xeon).", "r²SCAN relaxations of one site, in our DFT code, 2 runs (108 atoms): 43 to 57 s each on 8 vCPUs (AMD EPYC 9755).", "a search for forms and paths with the learned potential PET-OMat-S 1.0, which only proposes structures, 2 runs (109 atoms): 627 to 1,158 s each on 8 vCPUs (Intel Xeon).", "a stretch of the search for the lowest path, which is many r²SCAN relaxations and elastic bands, in our DFT code (109 atoms): 1,000 s on one H100."]}